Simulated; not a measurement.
{"formula": "CaMo2O2(PO4)2", "space_group": "C2/c", "property": "relaxed structure and formation energy", "method": {"name": "r²SCAN+U (U = 2.7 eV on Mo)", "program": "dft", "known_error": "On oxides and halides with a U in our tests, it missed measured formation enthalpies by 0.03 eV per atom and volumes by 1% on average. Its competing phases and elements may have used any of our builds. Put on one zero, their energies agreed within 0.13 meV per atom in nine of ten, but about one magnetic run in fifty ended in another state."}, "notes": ["A learned potential took the relaxation's first steps, and DFT finished it. No distortion of lower symmetry was looked for, except any that an order of spins or orbitals brings, so the crystal may be unstable against one.", "The hull is built from a list of measured and predicted phases of these elements, in the same method. Most of those were relaxed by a learned potential and then loosely by DFT, which in a few left the potential's cell as it was.", "The energies of the metals with a U, and of O₂, F₂ and Cl₂, each have a shift that is fitted to measured formation enthalpies.", "A label such as Mo1 counts that element's sites, in the structure's order.", "The formation energy is relative to fcc Ca, Mo's fitted energy, black P (measured enthalpies usually start from red P or else from white P, which lies higher) and O₂'s fitted energy.", "The gap in r²SCAN+U may be too narrow, but a U on Mo or W can also open a gap in a crystal that is really a metal.", "r²SCAN+U can choose the wrong magnetic order, or give one to a crystal that really has none.", "With a U, an order of the d orbitals can distort a crystal far more than it really does."], "caution": "Some of these results are doubtful; see the notes after them.", "structure": {"cell": {"a": 12.135, "b": 7.459, "c": 9.944, "beta": 126.9}, "sites": [["Ca", "4e", 0, 0.3727, 0.25], ["Mo", "4a", 0, 0, 0], ["Mo", "4c", 0.25, 0.25, 0], ["P", "8f", 0.2051, 0.3744, 0.6583], ["O", "8f", 0.0932, 0.128, 0.9176], ["O", "8f", 0.131, 0.2165, 0.537], ["O", "8f", 0.1376, 0.151, 0.23], ["O", "8f", 0.158, 0.3958, 0.7721], ["O", "8f", 0.1604, 0.4599, 0.0444]], "relaxed_in": "r²SCAN+U (U = 2.7 eV on Mo)", "before_relaxation": {"source": "a calculated one from the Alexandria database", "space_group": "Fddd", "origin_choice": 2, "cell": {"a": 7.57, "b": 12.239, "c": 16.131}, "sites": [["Ca", "8a", 0.125, 0.125, 0.125], ["Mo", "16d", 0.5, 0.5, 0.5], ["P", "16g", 0.125, 0.125, 0.3294], ["O", "16g", 0.125, 0.125, 0.5414], ["O", "32h", 0.0355, 0.362, 0.5209], ["O", "32h", 0.1016, 0.0222, 0.8643]]}}, "values": {"formation_energy_eV_per_atom": -2.536, "energy_above_hull_meV_per_atom": 3, "band_gap_eV": 1.42, "gap_is_direct": false, "least_direct_gap_eV": 1.46, "density_g_per_cm3": 4.19, "volume_Å3_per_atom": 12.0, "magnetic_order": "antiferromagnetic", "kind_of_order_is_decided_in_this_method": false, "net_moment_μB_per_formula_unit": 0.0, "dimensions_of_bonding": 3, "is_polar": false, "nearest_neighbours_Å": {"P–O": 1.53, "Mo–O": 1.8, "Ca–O": 2.44}, "neighbours": {"Ca": "8 O at 2.44 to 2.66 Å", "Mo1": "6 O (2 at 1.99, 2 at 2.14 and 2 at 2.17 Å) [MoO₆ octahedron, angles 79 to 101°]", "Mo2": "6 O (2 at 1.80, 2 at 2.10 and 2 at 2.13 Å, the nearest two 180° apart) [MoO₆ octahedron, uneven bonds, angles 81 to 99°]", "P": "4 O (1 at 1.53, 2 at 1.54 and 1 at 1.55 Å)", "O1": "2 Mo at 1.80 and 1.99 Å (139° apart)", "O2, O3, O4 and O5": "1 P at 1.53 to 1.55 Å, 1 Mo at 2.10 to 2.17 Å (P–O–Mo 122 to 139°) and 1 Ca at 2.44 to 2.66 Å"}, "shortest_distances_of_other_pairs_Å": {"Mo–Mo": 3.56, "Ca–Mo": 3.73}, "lowest_mixture_of_other_formulas": [{"formula": "Ca2P2O7", "space_group": "P4_1", "share_of_atoms": 0.367, "formation_energy_eV_per_atom": -3.098}, {"formula": "MoO(PO4)", "space_group": "P4/n", "share_of_atoms": 0.233, "formation_energy_eV_per_atom": -2.251, "structure_is_from": "the Materials Project"}, {"formula": "MoO2", "space_group": "P4_2/mnm", "share_of_atoms": 0.2, "formation_energy_eV_per_atom": -2.052, "structure_is_from": "the Materials Project"}, {"formula": "MoPO4", "space_group": "Cmcm", "share_of_atoms": 0.2, "formation_energy_eV_per_atom": -2.339, "structure_is_by_analogy": true}], "energy_above_that_mixture_meV_per_atom": 3}, "notes_on_the_results": {"notes": ["The lowest orders lie so close that the rougher and the final runs rank them differently, so the kind of order isn't decided.", "The crystal's relaxation began in space group Fddd with 30 atoms in the primitive cell, and didn't keep that symmetry.", "Through its 8 O, Ca shares edges with 4 Mo and 2 P, and corners with 4 P. Through its 6 O, each Mo shares edges with 2 Ca, and corners with 2 Mo (Mo–O–Mo 139°) and 4 P. Through its 4 O, P shares an edge with 1 Ca, and corners with 2 Ca and 4 Mo.", "Another structure of this formula, one from the Materials Project in space group Fddd, lies 8 meV per atom above the crystal.", "Occupations of the d shells' natural orbitals, out of 1 for each spin, with U = 2.7 eV on Mo: Mo1, majority 0.98, 0.93, 0.91, 0.31, 0.26 and minority 0.27, 0.22, 0.11 × 2, 0.07; Mo2, majority 0.98, 0.53, 0.50, 0.38, 0.29 and minority 0.37, 0.28, 0.27, 0.26, 0.10.", "The electrons with a U may settle in several states, and this is the lowest that a search found in this cell. The orbitals with a U have less symmetry than the starting structure, and the atoms were free to follow.", "The band gap is indirect, from the zone-boundary point k = (0.5, 0.5, −0.5) to Γ. The least direct gap lies at the zone-boundary point k = (0.5, 0.5, −0.5). Here k is in the reciprocal axes of the conventional cell."]}, "run_times": {"relaxation_and_ground_state": ["The learned potential PET-MAD, first guess at the structure, which DFT may not use (30 atoms): 17 s on 4 vCPUs (AMD EPYC).", "r²SCAN+U single point, 4 runs (30 atoms): from 13 s (36 k-points, light settings) to 36 s (32 k-points, spin-polarised) on 4 vCPUs (AMD EPYC), summing to 1.7 min.", "r²SCAN+U single point, 47 runs: from 10 s (30 atoms, 36 k-points, spin-polarised, light settings) to 1.7 min (60 atoms, 64 k-points, spin-polarised) on 16 vCPUs (AMD EPYC), summing to 23 min.", "r²SCAN+U search for the lowest filling of the orbitals, 2 runs (30 atoms, spin-polarised, light settings): 66 s (8 k-points) and 10 min (2×2×2 k-mesh) on 4 vCPUs (AMD EPYC).", "r²SCAN+U search for the lowest filling of the orbitals (60 atoms, 4 k-points, spin-polarised, light settings): 22 s on 16 vCPUs (AMD EPYC).", "r²SCAN+U relaxation, 13 runs: from 10 s (30 atoms, 63 k-points, 2 steps) to 3.1 min (60 atoms, 64 k-points, spin-polarised, 2 steps) on 16 vCPUs (AMD EPYC), summing to 16 min.", "r²SCAN+U single point with band energies, 4 runs (30 atoms, 108 k-points, spin-polarised): from 39 s (bands at 30 k-points) to 72 s (bands at 78 k-points) on 16 vCPUs (AMD EPYC), summing to 3.2 min.", "Together these used 12 vCPU-hours."]}}